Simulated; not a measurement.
{"formula": "Se2O2F2", "space_group": "C2", "property": "effective masses", "method": {"name": "r²SCAN+rVV10 without spin–orbit coupling or phonons, as the bare bands' conductivity masses, averaged over each edge's carriers at 300 K", "program": "The DFT code and BoltzTraP2 26.3.1", "known_error": "In our tests against HSE06 with spin–orbit coupling, r²SCAN's mean masses were 8% off for the electrons of 12 semiconductors and 13% off for the holes of nine, which were mostly too light."}, "notes": ["The layers lie in the ab plane.", "A carrier's mass is the harmonic mean over directions.", "The distance to the next band is the least at one k-point, among the states within 0.1 eV of the edge.", "Coordinates of k are in the reciprocal axes of the conventional cell.", "The remaining notes are on the crystal's structure and ground state.", "The gap in r²SCAN+rVV10 is typically 20 to 30% too narrow, by our tests."], "structure": {"cell": {"a": 7.662, "b": 4.371, "c": 6.544, "beta": 121.02}, "sites": [["Se", "4c", 0.1921, 0, 0.1719], ["O", "4c", 0.2331, 0.3478, 0.1058], ["F", "4c", 0.1096, 0.1377, 0.3673]], "relaxed_in": "r²SCAN+rVV10", "starting_structure": "a calculated one from the Alexandria database"}, "values": {"electron_mass_mₑ": 1.1, "electron_masses_by_direction_mₑ": {"at 7° from the normal to the bc plane": 0.48, "at 7° from c": 1.9, "along b": 12}, "electron_mass_within_layers_mₑ": 1.3, "electron_density_of_states_mass_mₑ": 2.7, "effective_density_of_conduction_states_at_300_K_per_cm3": 1.1e+20, "conduction_bottom_at": "zone-boundary point k = (1, 0, −0.5)", "distance_to_the_next_conduction_band_eV": 1.49, "hole_mass_mₑ": 0.96, "hole_masses_by_direction_mₑ": {"at 9° from a": 0.49, "along b": 1.1, "at 9° from the normal to the ab plane": 4.6}, "hole_mass_within_layers_mₑ": 0.7, "hole_density_of_states_mass_mₑ": 1.3, "effective_density_of_valence_states_at_300_K_per_cm3": 3.6e+19, "valence_top_at": "zone-boundary point k = (1, 0, −0.5)", "distance_to_the_next_valence_band_eV": 2.08}, "ground_state": {"method": "r²SCAN+rVV10", "program": "dft", "energy_above_hull_meV_per_atom": 122, "magnetic_order": "none"}, "run_times": {"this_property": ["r²SCAN+rVV10 single point with band energies (6 atoms, 96 k-points, bands at 164 k-points): 15 s on 4 vCPUs (AMD EPYC).", "r²SCAN+rVV10 single point with band energies, 4 runs (6 atoms, 96 k-points): from 7 s (bands at 264 k-points) to 10 s (bands at 320 k-points) on 16 vCPUs (AMD EPYC), summing to 33 s.", "BoltzTraP2, band interpolation and Boltzmann transport (6 atoms, 2 bands, 686 irreducible k-points): 10 s on 4 vCPUs (Intel Xeon).", "Together these used 10 vCPU-minutes."]}}